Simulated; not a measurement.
{"formula": "Sb2Se3", "space_group": "Pnma", "property": "a dopant's or impurity's charge states, levels and formation energy", "of": {"defect": "Cl on Se's site", "site": ["Se", "4c", 0.2104, 0.25, 0.3061]}, "series": ["Guests on Se's site in Sb2Se3 (Pnma)", "Cl on Se's site in different crystals"], "results": {"r²SCAN+rVV10": {"method": {"name": "r²SCAN+rVV10 supercell at one k-point, searched from several starting structures in PBEsol, corrected for its size, and set against HSE06's band edges, with the energies of the states that are stable or nearly so from a larger supercell of 120 atoms at four k-points", "program": "VASP 6.6.1 for the supercells and the alignment of the band edges, and our DFT code for the host's permittivities, gap in HSE06 and competing phases, with our own scripts for the search, the relaxations and the size correction", "known_error": "As it's run here, 16 levels of single donors were 0.12 eV from measured ones on average, or 39% of their mean depth. It gave no value for 4 more, which may be the harder ones. The tests of the method as it's run here weren't blind: the calculation, and our rules for which values count, were refined after results on those cases had been seen, though nothing was fitted to them. With earlier builds and no larger supercell, a blind test missed our pass mark on 20 donors, whose depths were 0.15 eV from measured ones on average (75% of the mean depth). Formation energies were checked only for 8 interstitial 3d metals in Si, and were 0.43 eV (16%) from measured ones on average, and mostly too low.", "formation_energies": "They are VASP's, all lowered by 0.03 eV, which is our DFT code's difference from it on single points at a charge of +1, each with its own elements. That is because VASP's PAW files here are lighter."}, "values": {"host_band_gap_in_HSE06_eV": 1.41, "stable_charges": [1, -1], "transition_levels": [{"charges": "+1/-1", "above_valence_band_eV": 1.21, "below_conduction_band_eV": 0.21}], "formation_energy_with_fermi_level_at_valence_band_top_eV": {"+1": -0.58, "-1": 1.83}, "formation_energy_with_fermi_level_in_mid_gap_eV": 0.12, "growth_for_these_energies": {"favours_the_defect": "most", "chemical_potentials_from_elements_at_0_K_eV": {"Cl": -1.49, "Se": -0.48}, "in_equilibrium_with": ["elemental Sb", "solid SbSeCl (structure by analogy)"]}}, "bader_charges": {"method": "Bader's partition of r²SCAN+rVV10's density in our DFT code, on VASP's structures and spins, in units of e. They are usually much smaller than formal charges.", "by_the_cell's_charge": {"+1": {"guest": -0.63, "atom_that_it_replaces": -0.64, "nearest_neighbours": [{"element": "Sb", "count": 3, "mean_charge": 1.08, "in_the_perfect_crystal": 1.01}]}, "−1": {"guest": -0.65, "atom_that_it_replaces": -0.64, "nearest_neighbours": [{"element": "Sb", "count": 2, "mean_charge": 1.06, "in_the_perfect_crystal": 1.01}]}}}, "second_code": {"method": "Our DFT code repeated the stable states in r²SCAN+rVV10 as single points on VASP's structures and spins, with its own PAW files and its own energies of the elements. It then searched each for a lower electronic state, with the spin free and the atoms held. The structures, the band edges, any change in a larger supercell and any hydrogen-like estimate are taken from the first calculation, so those aren't checked.", "levels_above_valence_band": {"(+1/−1)": {"VASP_eV": 1.21, "dft_eV": 1.22, "difference_as_percent_of_the_gap": 1.1}}, "formation_energy_from_the_elements_in_mid_gap": {"VASP_eV": -0.86, "dft_eV": -0.89, "difference_as_percent": -3.5}, "search_by_charge": {"+1": "It found no state more than 0.05 eV lower.", "−1": "It found no state more than 0.05 eV lower."}}}, "HSE06": {"method": {"name": "HSE06 supercell at one k-point, with the atoms relaxed from where r²SCAN+rVV10 left them after a search in PBEsol, and corrected for its size, with r²SCAN+rVV10's changes of energy in a larger supercell of 120 atoms at four k-points", "program": "Our DFT code, after the semilocal runs in VASP 6.6.1, with our own scripts for the search, the relaxations and the size correction", "known_error": "As it's run here, 19 levels of single donors were 0.10 eV from measured ones on average, or 32% of their mean depth. It gave no value for 1 more, which may be the harder ones. The tests of the method as it's run here weren't blind: the calculation, and our rules for which values count, were refined after results on those cases had been seen, though nothing was fitted to them. With an earlier build of VASP, no larger supercell and the atoms held, a blind test missed our pass mark on 20 donors, whose depths were 0.13 eV from measured ones on average (59% of the mean depth)."}, "values": {"host_band_gap_eV": 1.44, "stable_charges": [1, -1], "transition_levels": [{"charges": "+1/-1", "above_valence_band_eV": 1.26, "below_conduction_band_eV": 0.18}]}}, "DD-RSH-CAM": {"method": {"name": "DD-RSH-CAM supercell at one k-point, with the atoms relaxed from where r²SCAN+rVV10 left them after a search in PBEsol, and corrected for its size, with r²SCAN+rVV10's changes of energy in a larger supercell of 120 atoms at four k-points", "program": "Our DFT code, after the semilocal runs in VASP 6.6.1, with our own scripts for the search, the relaxations and the size correction", "known_error": "As it's run here, 20 levels of single donors were 0.15 eV from measured ones on average, or 50% of their mean depth, and mostly too deep. The tests of the method as it's run here weren't blind: the calculation, and our rules for which values count, were refined after results on those cases had been seen, though nothing was fitted to them. With an earlier build of VASP, no larger supercell and the atoms held, a blind test missed our pass mark on 17 donors, whose depths were 0.19 eV from measured ones on average (79% of the mean depth)."}, "values": {"host_band_gap_eV": 1.37, "stable_charges": [1, -1], "transition_levels": [{"charges": "+1/-1", "above_valence_band_eV": 1.21, "below_conduction_band_eV": 0.16}]}}}, "agreement": "The functionals r²SCAN+rVV10, HSE06 and DD-RSH-CAM agree that this defect can turn positive (a donor level) or negative (an acceptor level), and that it is stable at a charge of +1 and −1. A level counts here however deep it is, and needn't dope the crystal. The one level that can be compared is (+1/−1): r²SCAN+rVV10, HSE06 and DD-RSH-CAM put it 86%, 88% and 88% of the way up their gaps, and differ by 2% of the gap. These results aren't independent: the hybrids start from r²SCAN+rVV10's structures and spins, or from each other's, and try no other charge, and r²SCAN+rVV10 takes HSE06's band edges.", "formation_energy_from_the_elements_in_mid_gap": {"about": "The guest comes from its element at 0 K, and any atom that it replaces returns to its own, so no compound limits their chemical potentials. The Fermi level is in the middle of HSE06's gap, and each method has its own lowest charge there. The elements have r²SCAN's structures and magnetic orders in each method, but for weak moments and moves worth under 0.05 eV, and any change that r²SCAN found in a larger supercell is added in each. Unless it's noted otherwise, the r²SCAN and rev-vdW-DF2 values are VASP's, shifted by our DFT code's difference from it on single points in r²SCAN. The HSE06 value comes from the same code and supercells as its levels, with no dispersion forces. The rev-vdW-DF2 value comes from single points in VASP on r²SCAN's structures and spins, at each charge within 0.5 eV of the lowest in r²SCAN. HSE06's and rev-vdW-DF2's formation energies haven't been checked against measurements.", "r²SCAN+rVV10": {"program": "VASP, shifted towards our DFT code", "charge": 1, "energy_eV": -0.89}, "HSE06": {"program": "our DFT code", "charge": 1, "energy_eV": -0.66, "by_charge_with_fermi_level_at_valence_band_top_eV": {"+1": -1.39, "−1": 1.13}}, "rev-vdW-DF2": {"program": "VASP, shifted towards our DFT code", "charge": 1, "energy_eV": -0.92}, "agreement": {"on_the_sign": "they agree", "spread_eV": 0.26, "spread_as_percent_of_the_mean_size": 32}}, "explaining_quantities": {"about": "These are for the first supercell, and the charges that came out stable, except those whose energy is only an estimate. Each functional relaxes from the last one's structure, and stops once it's predicted to gain under 8 meV more (16 in r²SCAN, after its first step), so distances may be a few hundredths of an Å off its own minimum, or still the last one's. One k-point can split bonds that should be equal, by as much as 6% for a soft centre in a narrow gap, and so a splitting of that size doesn't show a real distortion. A guest's move off its site may be false too. Orbitals are Kohn–Sham ones at the supercell's one k-point, which misses the band edges, and count from that functional's own valence-band top with no correction for the cell's charge, so they aren't transition levels. The nearest atoms needn't all be bonded.", "host_band_edges_on_r²SCAN+rVV10's_structure_with_the_mean_potentials_aligned": {"r²SCAN+rVV10": {"valence_band_top_eV": 0.0, "conduction_band_bottom_eV": 1.09}, "HSE06": {"valence_band_top_eV": -0.21, "conduction_band_bottom_eV": 1.21}}, "host_static_permittivity_in_r²SCAN_principal_values": [12.8, 101.4, 108.6], "r²SCAN+rVV10": {"moments_and_shares": "within VASP's atomic spheres", "nearest_atoms_of_the_replaced_atom_Å": {"Sb": [2.67, 2.8, 2.8]}, "by_charge": {"+1": {"nearest_atoms_Å": {"Sb": [2.77, 2.95, 2.98]}, "guest_off_its_site_Å": 0.15, "largest_move_of_a_host_atom_Å": 0.27, "the_cell's_moment_μB": 0, "highest_filled_orbital": {"eV": -0.1, "percent_on_the_guest": 0}, "lowest_empty_orbital": {"eV": 1.29, "percent_on_the_guest": 1}}, "-1": {"nearest_atoms_Å": {"Sb": [2.71, 2.97, 3.45]}, "guest_off_its_site_Å": 0.14, "largest_move_of_a_host_atom_Å": 0.97, "the_cell's_moment_μB": 0, "highest_filled_orbital": {"eV": 0.32, "percent_on_the_guest": 1}, "lowest_empty_orbital": {"eV": 1.37, "percent_on_the_guest": 1}}}}, "HSE06": {"moments_and_shares": "Hirshfeld's and Voronoi's, in our DFT code", "nearest_atoms_of_the_replaced_atom_Å": {"Sb": [2.64, 2.78, 2.79]}, "by_charge": {"+1": {"nearest_atoms_Å": {"Sb": [2.73, 2.95, 2.98]}, "guest_off_its_site_Å": 0.17, "largest_move_of_a_host_atom_Å": 0.27, "the_cell's_moment_μB": 0, "highest_filled_orbital": {"eV": -0.11, "percent_on_the_guest": 0}, "lowest_empty_orbital": {"eV": 1.74, "percent_on_the_guest": 1}}, "-1": {"nearest_atoms_Å": {"Sb": [2.61, 3.13], "Se": [3.51]}, "guest_off_its_site_Å": 0.18, "largest_move_of_a_host_atom_Å": 1.02, "the_cell's_moment_μB": 0, "highest_filled_orbital": {"eV": 0.2, "percent_on_the_guest": 0}, "lowest_empty_orbital": {"eV": 1.78, "percent_on_the_guest": 1}}}}, "DD-RSH-CAM": {"moments_and_shares": "Hirshfeld's and Voronoi's, in our DFT code", "nearest_atoms_of_the_replaced_atom_Å": {"Sb": [2.66, 2.78, 2.79]}, "by_charge": {"+1": {"nearest_atoms_Å": {"Sb": [2.74, 2.94, 2.97]}, "guest_off_its_site_Å": 0.17, "largest_move_of_a_host_atom_Å": 0.28, "the_cell's_moment_μB": 0, "highest_filled_orbital": {"eV": -0.11, "percent_on_the_guest": 0}, "lowest_empty_orbital": {"eV": 1.64, "percent_on_the_guest": 1}}, "-1": {"nearest_atoms_Å": {"Sb": [2.64, 3.07], "Se": [3.5]}, "guest_off_its_site_Å": 0.15, "largest_move_of_a_host_atom_Å": 0.99, "the_cell's_moment_μB": 0, "highest_filled_orbital": {"eV": 0.25, "percent_on_the_guest": 1}, "lowest_empty_orbital": {"eV": 1.7, "percent_on_the_guest": 1}}}}}, "structure": {"host": {"relaxed_in": "r²SCAN+rVV10", "relaxed_by": "our DFT code", "cell": {"a": 12.011, "b": 3.989, "c": 11.609}, "sites": [["Sb", "4c", 0.0304, 0.25, 0.171], ["Sb", "4c", 0.3552, 0.25, 0.9615], ["Se", "4c", 0.0531, 0.25, 0.6286], ["Se", "4c", 0.2104, 0.25, 0.3061], ["Se", "4c", 0.3721, 0.25, 0.5542]], "starting_structure": "a measured one from the Crystallography Open Database"}, "defect_in_r²SCAN+rVV10": {"supercell_vectors_Å": [[0.0, 0.0, -11.609], [0.0, -11.966, 0.0], [-12.011, 0.0, 0.0]], "the_16_nearest_atoms_from_the_guest_by_charge_Å": {"+1": [["Sb", -2.16, -0.01, -1.75], ["Sb", -0.7, -2.08, 1.97], ["Sb", -0.7, 2.1, 1.99], ["Se", -0.82, 1.98, -2.85], ["Se", 2.07, -0.01, 2.9], ["Se", -0.83, -2.0, -2.86], ["Se", -3.03, -1.96, 0.84], ["Se", -3.03, 2.01, 0.85], ["Se", 0.13, -3.95, 0.04], ["Se", 0.13, 3.97, 0.06], ["Sb", 4.02, 0.05, 0.36], ["Se", 2.99, -1.97, -1.99], ["Se", 2.99, 2.01, -1.98], ["Se", -1.75, 0.03, 3.84], ["Sb", 1.89, 0.0, -3.94], ["Sb", -2.07, 3.96, -1.48]], "-1": [["Sb", -0.65, 1.96, 1.76], ["Sb", -0.72, -2.25, 1.8], ["Sb", -2.7, 0.46, -2.09], ["Se", 2.11, -0.12, 2.82], ["Se", -3.08, 1.84, 0.89], ["Se", -0.02, 3.77, -0.14], ["Se", -3.08, -2.03, 0.79], ["Se", -0.78, 1.91, -3.16], ["Se", -0.84, -2.18, -3.15], ["Sb", 3.93, -0.03, 0.3], ["Se", 0.08, -4.06, -0.12], ["Se", 2.95, 1.92, -2.12], ["Se", 2.91, -2.07, -2.11], ["Se", -1.8, -0.11, 3.84], ["Sb", 1.86, -0.07, -4.04], ["Sb", -2.52, 3.48, -1.95]]}}}, "notes": {"on all the methods": ["Charges from +1 to −1 were calculated, in a supercell of 60 atoms whose images lie 11.6 Å apart. There, at one mean-value k-point, away from Γ, VASP relaxed 51 defect structures with PBEsol, and then, with r²SCAN+rVV10, the best at each charge that the defect held. A relaxation stops, often at its first step in the second functional, once it is predicted to gain under 4 meV more in the first or 8 meV in the second (16 after its first step), and that gain is counted. One that runs out of steps may have up to 50 meV left. The size correction (after Kumagai and Oba) uses a static permittivity of 13 to 109 by axis. Of the structures in PBEsol, 16 began from random distortions on the reported site, at charges of +1 and −1. Where PBEsol left other forms near the best there, the lowest few were relaxed in r²SCAN+rVV10 too. That stage found no clearly lower state that is counted. Since the first supercell's size can decide between close structures, two more of them, at a charge of −1, were relaxed in r²SCAN+rVV10 in a larger one too. For the charge −1 such a structure lies 0.15 eV (11% of HSE06's gap) below the earlier choice there, and about level with it in the first supercell. It takes that one's place in both cells. A structure that was replaced didn't go on to the hybrids, in which it could be the lower. Each of three sites of Se had its own search through the charges. The numbers here are for the site Se2, on which the defect costs least in r²SCAN+rVV10, to within 0.05 eV, at a charge of −1.", "The levels on the other sites are only for information, and are from r²SCAN+rVV10's energies in the first supercell, counted from HSE06's valence-band top. On Se3 it costs 0.03 eV less in mid-gap, and has (+1/0) shallow, under 0.01 eV from the conduction-band bottom by a hydrogen-like model. On Se1 it costs 0.13 eV more in mid-gap, and has (+1/0) shallow, under 0.01 eV from the conduction-band bottom by a hydrogen-like model, though that isn't settled. On Se1 the levels aren't settled, since at a charge of −1 a rearrangement reached the far half of the cell. Started from the same rearrangement, the perfect supercell gains nothing that matters in PBEsol, so the rearrangement is the defect's own, and reaches too far for this cell. So a lower state on another site may have been missed.", "Only the nearest neighbours are listed, so longer bonds may be left out.", "An element's sites are numbered in the order in which the structure lists them.", "Every value leaves out spin–orbit coupling, which in r²SCAN+rVV10 narrows the host's gap by 0.09 eV (8%).", "The host was relaxed with its symmetry kept. On a coarser k-mesh that both codes took, VASP's gap with the supercell's PAW files differs from our DFT code's in HSE06 by −0.030 eV (−2.1%), and in DD-RSH-CAM by −0.054 eV (−4.0%). The conduction-band bottom is set by our DFT code's gap, so depths below it from VASP's cells would change by as much against VASP's own.", "DD-RSH-CAM's share of exact exchange comes from the electronic permittivity in r²SCAN, and wasn't made self-consistent. Fitted to the screening in the random-phase approximation on r²SCAN's bands, its inverse range is 1.19 Å⁻¹.", "The search can still miss a lower structure. In 91 settled defects of a random sample, twelve further random starting structures at each charge that they held lowered the least energy at some Fermi level by over 0.1 eV in 11, in r²SCAN's first supercell. The median of those falls was 0.4 eV (17% of the gap), and the largest 1.9 eV. Counting unstable charges too, 27 of 424 states fell by over 0.1 eV. This record's values include no such further random structures.", "To scale any error here, 0.1 eV is 7.1% of this crystal's gap in HSE06. The tests and other runs of ours that the methods' notes cite mostly used earlier builds of the programs."], "on r²SCAN+rVV10": ["Aligned by the mean electrostatic potential, HSE06's valence-band top lies 0.21 eV below r²SCAN+rVV10's, and its conduction-band bottom 0.12 eV above r²SCAN+rVV10's, whose gap is 1.09 eV with the supercell's settings. Unless it is said below, a deep level stays put while those edges move, so its depth changes by that edge's shift.", "With r²SCAN+rVV10, VASP also relaxed the states that are stable or nearly so in a larger supercell, of 120 atoms whose images lie 16.7 Å apart, and corrected them likewise. That changed their energies by +0.01 eV at +1 and +0.01 eV at −1. In that cell they and the perfect crystal were last relaxed with four k-points in place of one, which by itself changed their energies by up to 0.01 eV. The results include those changes, while the structures are the first cell's. Any other charge takes the change of the nearest one that was repeated, or of that one's earlier structure where the larger cell chose another. Counting from the valence-band top, and with the structures that the larger cell chose, the first cell alone gave (+1/−1) at 1.21 eV.", "The level (+1/−1) takes more than one electron at once (negative U), and there the charge 0 lies 0.20 eV higher by a hydrogen-like estimate.", "At a charge of +1, it has 3 Sb at 2.77 to 2.98 Å, where Se had 3 Sb at 2.67 to 2.80 Å. At a charge of −1, it has 2 Sb at 2.71 to 2.97 Å, where Se had 3 Sb at 2.67 to 2.80 Å (of which 1 Sb is now 3.45 Å away), and one Sb atom has moved 1.0 Å away from the defect's site.", "Cl₂ is taken as no richer than at 1000 K and 1 bar, and all else is at 0 K. With the Fermi level less than 0.58 eV above the valence-band top its energy is below zero, so it would form until it had pushed the Fermi level back.", "The chemical potentials rest on energies at 0 K in r²SCAN+rVV10, by our DFT code, of the elements, the host and any competing phases, each relaxed within its symmetry and searched for lower magnetic states in small cells. Those phases were picked from lists of known and predicted crystals by earlier calculations and learned potentials' estimates, so one may have been missed. Unmeasured cells that seem to be only the host with a little of the guest weren't counted.", "The potentials depend on a compound of which our lists have no measured structure. If it isn't really so stable, the defect would usually cost less."], "on HSE06": ["Our DFT code then relaxed the perfect cell and two of the defect's structures in HSE06, on the same lattice but without dispersion forces. The perfect cell's atoms moved by up to 0.03 Å, which gained 0.14 eV, and the defect's structures were given the same moves beforehand. The valence-band top and the gap of 1.44 eV are HSE06's by our DFT code for the crystal's own cell, whose atoms were relaxed likewise, but on a k-mesh and with its symmetry kept. That widened the gap by 0.03 eV.", "At each structure's end our DFT code searched for a lower electronic state, with the net spin free. The atoms were held in that search, so it can miss a state that is lower only once they have moved. For the states that count it found none more than 0.03 eV lower.", "With r²SCAN+rVV10, VASP also relaxed the states that are stable or nearly so in a larger supercell, of 120 atoms whose images lie 16.7 Å apart, and corrected them likewise. That changed their energies by +0.01 eV at +1 and +0.01 eV at −1. In that cell they and the perfect crystal were last relaxed with four k-points in place of one, which by itself changed their energies by up to 0.01 eV. HSE06 wasn't run in that cell, and its energies at those charges are given the same changes. Any other charge takes the change of the nearest one that was repeated, or of that one's earlier structure where the larger cell chose another.", "As the Fermi level rises through the gap, the defect's charge goes from +1 to −1. (+1/−1) lies 1.26 eV above the valence-band top and 0.18 eV below the conduction-band bottom. It takes more than one electron at once (negative U), and there the charge 0 lies 0.18 eV higher by a hydrogen-like estimate.", "Counting from the valence-band top, the study from r²SCAN+rVV10's energies, in HSE06's gap of 1.41 eV on r²SCAN's structure, has (+1/−1) at 1.21 eV.", "At a charge of +1, it has 3 Sb at 2.73 to 2.98 Å, where Se had 3 Sb at 2.64 to 2.79 Å. At a charge of −1, it has 2 Sb at 2.61 to 3.13 Å, where Se had 3 Sb at 2.64 to 2.79 Å (of which 1 Sb is now 3.55 Å away), and 2 Sb atoms have moved 0.9 to 1.0 Å off their sites.", "The defect's own relaxation in HSE06 gained 0.01 eV at +1 and 0.11 eV at −1."], "on DD-RSH-CAM": ["Our DFT code then relaxed the perfect cell and two of the defect's structures in DD-RSH-CAM, on the same lattice but without dispersion forces. The perfect cell's atoms moved by up to 0.03 Å, which gained 0.07 eV, and the defect's structures were given the same moves beforehand. The valence-band top and the gap of 1.37 eV are DD-RSH-CAM's by our DFT code for the crystal's own cell, whose atoms were relaxed likewise, but on a k-mesh and with its symmetry kept. That widened the gap by 0.02 eV. DD-RSH-CAM's share of exact exchange falls from 100% at short range to 7% at long range, which is the inverse of the crystal's electronic permittivity, and is half way between at 0.4 Å.", "At each structure's end our DFT code searched for a lower electronic state, with the net spin free. The atoms were held in that search, so it can miss a state that is lower only once they have moved. For the states that count it found none more than 0.03 eV lower.", "With r²SCAN+rVV10, VASP also relaxed the states that are stable or nearly so in a larger supercell, of 120 atoms whose images lie 16.7 Å apart, and corrected them likewise. That changed their energies by +0.01 eV at +1 and +0.01 eV at −1. In that cell they and the perfect crystal were last relaxed with four k-points in place of one, which by itself changed their energies by up to 0.01 eV. DD-RSH-CAM wasn't run in that cell, and its energies at those charges are given the same changes. Any other charge takes the change of the nearest one that was repeated, or of that one's earlier structure where the larger cell chose another.", "As the Fermi level rises through the gap, the defect's charge goes from +1 to −1. (+1/−1) lies 1.21 eV above the valence-band top and 0.16 eV below the conduction-band bottom. It takes more than one electron at once (negative U), and there the charge 0 lies 0.16 eV higher by a hydrogen-like estimate.", "Counting from the valence-band top, the study from r²SCAN+rVV10's energies, in HSE06's gap of 1.4 eV, has (+1/−1) at 1.21 eV. That puts (+1/−1) 0.21 eV below HSE06's conduction-band bottom.", "At a charge of +1, it has 3 Sb at 2.74 to 2.97 Å, where Se had 3 Sb at 2.65 to 2.79 Å. At a charge of −1, it has 2 Sb at 2.64 to 3.07 Å, where Se had 3 Sb at 2.65 to 2.79 Å (of which 1 Sb is now 3.51 Å away), and 2 Sb atoms have moved 0.9 to 1.0 Å off their sites.", "The defect's own relaxation in DD-RSH-CAM gained 0.01 eV at +1 and 0.07 eV at −1."]}, "run_times": ["HSE06 single point, with a search for lower states, in our DFT code (60 atoms): 387 s on 8 vCPUs (AMD EPYC).", "HSE06 relaxation, with a search for lower states, in our DFT code, 4 runs (60 atoms): 523 to 1,660 s each on 8 vCPUs (Intel Xeon).", "HSE06 band edges of the host in our DFT code, 2 runs (20 atoms): 50 to 68 s each on 16 vCPUs (Intel Xeon).", "HSE06 relaxation of the host's own cell in our DFT code (20 atoms): 90 s on 8 vCPUs (AMD EPYC).", "DD-RSH-CAM single point, with a search for lower states, in our DFT code (60 atoms): 959 s on 8 vCPUs (Intel Xeon).", "DD-RSH-CAM relaxation, with a search for lower states, in our DFT code, 3 runs (60 atoms): 675 to 909 s each on 8 vCPUs (AMD EPYC, Intel Xeon).", "DD-RSH-CAM band edges of the host in our DFT code, 2 runs (20 atoms): 86 to 98 s each on 16 vCPUs (AMD EPYC, Intel Xeon).", "DD-RSH-CAM relaxation of the host's own cell in our DFT code (20 atoms): 147 s on 8 vCPUs (AMD EPYC).", "HSE06 single point of a reference in our DFT code, 2 runs (2 to 3 atoms): 5 to 19 s each on 8 vCPUs (AMD EPYC).", "r²SCAN+rVV10 single point, with a search for lower states, in our DFT code, 3 runs (60 atoms): 101 to 104 s each on 8 vCPUs (Intel Xeon).", "r²SCAN+rVV10 single point of a reference in our DFT code, 2 runs (2 to 3 atoms): 3 to 4 s each on 8 vCPUs (AMD EPYC)."]}